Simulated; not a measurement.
{"formula": "C32H30Cu2N6O6", "space_group": "P-1", "property": "Bader charges", "method": {"name": "r²SCAN+rVV10, with Bader's analysis of the density", "program": "our DFT code", "known_error": "In our tests on over 100 crystals, our DFT code's and VASP's mean charges of an element differed by 0.01 e in the median, and by about 0.3 e at most, in perchlorates, where our DFT code's match a calculation with all the electrons."}, "notes": ["Sites are numbered by element in the order of the structure's list, and are given only where an element's atoms differ by 0.05 e or more.", "A Bader charge is not an oxidation state: in a salt it's usually smaller, and in an alloy it also counts how the atoms share the space.", "Our own script averages the atoms' charges, and gives any maximum of the density on a bond between two like atoms of a non-metal or metalloid to those atoms.", "The remaining notes are on the crystal's structure and ground state.", "r²SCAN binds monovalent Cu in oxides too weakly against divalent Cu and the metal, by about 0.1 eV for each Cu atom in our test against measurement. So it makes Cu₂O unstable against CuO and Cu, though the real one is stable.", "Without a U, the gap in r²SCAN+rVV10 of a compound with moments on an open d shell can be several times too narrow.", "r²SCAN+rVV10 can choose the wrong magnetic order, or give one to a crystal that really has none."], "values": {"mean_charges_e": {"N": -1.31, "H": 0.1, "Cu": 1.12, "C": 0.32, "O": -1.25}, "charges_of_unlike_sites_e": {"N1": -1.33, "N2": -1.33, "N3": -1.27, "H1": 0.66, "H2": 0.66, "H3": 0.06, "H4": 0.06, "H5": 0.05, "H6": 0.1, "H7": 0.08, "H8": 0.03, "H9": 0.05, "H10": 0.07, "H11": 0.11, "H12": 0.06, "H13": 0.04, "H14": 0.04, "H15": 0.03, "H16": 0.01, "C1": 0.53, "C2": 0.39, "C3": -0.02, "C4": -0.03, "C5": 1.47, "C6": 0.0, "C7": 0.53, "C8": -0.04, "C9": -0.06, "C10": 0.38, "C11": -0.05, "C12": -0.05, "C13": -0.02, "C14": -0.04, "C15": 0.71, "C16": 1.4}, "mean_basin_volumes_Å3": {"N": 12.1, "H": 6.2, "Cu": 11.1, "C": 9.3, "O": 15.5}}, "structure": {"cell": {"a": 7.024, "b": 10.756, "c": 11.129, "alpha": 115.36, "beta": 102.85, "gamma": 96.34}, "sites": [["N", "2i", 0.1003, 0.2666, 0.9266], ["N", "2i", 0.1203, 0.4676, 0.8613], ["N", "2i", 0.3737, 0.3925, 0.1626], ["H", "1a", 0, 0, 0], ["H", "1h", 0.5, 0.5, 0.5], ["H", "2i", 0.0276, 0.866, 0.2881], ["H", "2i", 0.084, 0.6733, 0.7049], ["H", "2i", 0.1273, 0.0906, 0.3597], ["H", "2i", 0.1748, 0.5453, 0.48], ["H", "2i", 0.2006, 0.7957, 0.2], ["H", "2i", 0.1906, 0.9709, 0.5105], ["H", "2i", 0.2118, 0.2463, 0.2046], ["H", "2i", 0.2413, 0.7514, 0.437], ["H", "2i", 0.2666, 0.671, 0.9253], ["H", "2i", 0.2769, 0.3423, 0.4594], ["H", "2i", 0.3527, 0.0459, 0.0842], ["H", "2i", 0.398, 0.1099, 0.7564], ["H", "2i", 0.4517, 0.8047, 0.7927], ["H", "2i", 0.491, 0.1456, 0.0263], ["Cu", "2i", 0.2796, 0.4475, 0.0213], ["C", "2i", 0.0185, 0.65, 0.2363], ["C", "2i", 0.0466, 0.7717, 0.2038], ["C", "2i", 0.0518, 0.5804, 0.719], ["C", "2i", 0.0905, 0.541, 0.3835], ["C", "2i", 0.1112, 0.1871, 0.9872], ["C", "2i", 0.1276, 0.6568, 0.3603], ["C", "2i", 0.1534, 0.5808, 0.8408], ["C", "2i", 0.2189, 0.1489, 0.4679], ["C", "2i", 0.2555, 0.0826, 0.5518], ["C", "2i", 0.2786, 0.2472, 0.1246], ["C", "2i", 0.3042, 0.2914, 0.5247], ["C", "2i", 0.3711, 0.1594, 0.6893], ["C", "2i", 0.4279, 0.1521, 0.1094], ["C", "2i", 0.4274, 0.373, 0.6631], ["C", "2i", 0.4578, 0.3058, 0.7502], ["C", "2i", 0.4801, 0.4783, 0.2925], ["O", "2i", 0.0068, 0.9357, 0.0656], ["O", "2i", 0.4405, 0.6318, 0.1171], ["O", "2i", 0.4948, 0.5692, 0.6168]], "relaxed_in": "r²SCAN+rVV10", "starting_structure": "a measured one from the Crystallography Open Database"}, "ground_state": {"method": "r²SCAN+rVV10", "program": "our DFT code", "energy_above_hull_meV_per_atom": 196, "magnetic_order": "antiferromagnetic"}, "notes_on_the_results": {"notes": ["The basins leave out 7% of the cell, where the density is under 0.001 electrons per bohr³.", "The remaining notes are on the crystal's structure and ground state.", "Its volume ends 6% smaller than in the measured structure from which it began. The calculation leaves out thermal and zero-point expansion."]}, "run_times": {"this_property": ["Our DFT code, r²SCAN+rVV10 single point with Bader charges (76 atoms, 60 k-points, spin-polarised): 4.0 min on 16 vCPUs (AMD EPYC)."]}}